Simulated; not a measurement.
{"material": "amorphous SiO₂/largely crystalline HfO₂ with an oxide layer of 75% Ge and 25% Th", "family": "dipole layers between amorphous silica and largely crystalline hafnia", "design": {"dopant": "Ge", "codopant": "Th", "share": 25}, "added_cations_1e14_per_cm2": {"Ge": 5.44, "Th": 1.81}, "method": "Learned potentials made this structure. NEP89 quenched the two films, and PET-MAD relaxed them, and then, with every mass set to 25 u, melted the middle of the stack at 5000 K, held it at 3200 K for 4.5 ps, cooled it to 1400 K in 9 ps and then to 100 K, and relaxed it. r²SCAN at 500 eV (PAW, Γ point, dipole correction) then relaxed it for up to 12 steps, towards 0.12 eV/Å. Atoms tagged 0 stayed where the potentials put them, and those tagged 2 moved as one body. The undoped stacks' and crystalline oxides' values were calculated beforehand in the DFT code, with the same PAW files. A threshold shift is the vacuum step of a blank, which is the same stack with a layer of HfO₂, less this stack's.", "check_against_measurements": "This method missed its check: for six elements, differences between mean shifts were 0.32 V off, where 0.25 was allowed and predicting no change gives 0.44. That supports a large change's direction, and not its size. The other quantities are unchecked. No measured shift was compared for Ge. No measured shift was compared for Th.", "limits": "There is no silicon channel, gate metal or fixed charge, and the layer was put at the interface by hand. The potentials have no explicit long-range electrostatics. PET-MAD's energies favour large dipoles more than r²SCAN's do, so it probably exaggerates differences between layers. The slab's free faces can set its gap. The melt's height is fixed by an assumed volume for each oxide, which the added thickness mostly repeats.", "note": "This is one small glass. Its step scatters from glass to glass by 0.6 to 1.2 V, depending on the layer, so only the mean of many is a prediction. A state's shares are as the DFT code divides it among the atoms, and another division would give other shares.", "zero_of_the_shifts": "The blank only adds HfO₂ to HfO₂, which should shift nothing, yet its vacuum step lies 0.26 ± 0.05 V from that of the stack with no layer, for an unknown cause. So the zero of these shifts is unsure by about that much, and those from the blank were mostly more negative than the measured ones. This layer's mean shift is negative from the blank and positive from the stack with no layer, so the calculation doesn't show which way it moves a threshold.", "threshold_shift_of_all_cells_V": {"mean": -0.106, "standard_error": 0.07, "cells": 124, "mean_from_the_stack_with_no_layer": 0.166}, "r2SCAN": {"vacuum_step_hafnia_less_silica_eV": -0.716, "slab_gap_eV": 3.55, "highest_filled_state_shares": {"O": 0.95, "Si": 0.0, "Hf": 0.04, "Th": 0.0, "Ge": 0.0}, "lowest_empty_state_shares": {"O": 0.56, "Si": 0.08, "Hf": 0.01, "Th": 0.04, "Ge": 0.3}, "threshold_shift_V": -0.828, "largest_force_left_eV_per_angstrom": 0.464, "dopants": {"Ge": {"effective_coordination_number": 4.01, "oxygen_bond_angstrom": 1.765, "share_of_its_oxygens_on_Si": 0.41, "share_of_its_oxygens_on_Hf": 0.45}, "Th": {"effective_coordination_number": 4.55, "oxygen_bond_angstrom": 2.258, "share_of_its_oxygens_on_Si": 0.36, "share_of_its_oxygens_on_Hf": 0.36}}, "Si_O_Si_bridges": 40, "oxygens_on_one_Si": 16, "O_O_bonds": 0}, "structure_from_the_learned_potentials": {"cell_angstrom": [10.5, 10.5, 29.0], "elements": "O Si Si Si O O O Si O O O O O O O Si O O Si Si O O Si O O Si O O Si O Si O Si O Si O O O Si O O O O O Si Si O O O Si O O O O Si O O Si O O O O O Si O Si O Si Si Si O O O O O Hf O Hf O O Hf Hf Hf Hf Hf O O O Hf O O O O Hf O Hf O O O O O O O O O O O O O Hf O Hf Hf O Hf Hf O O O O Hf Hf O O O Hf O O Hf O Hf Hf Hf O O O Hf O O O O Hf O O O Th O O Ge Ge O O Ge Ge O O O O O O Th Ge O Ge O O O O", "tags": "111010100110101011000100100011101000011111101111011010101000010100111010111121111111212121222221221212221222122122211111211122211122221122122121111111111111111111111111", "positions_angstrom": [[1.476, 9.238, 15.728], [7.612, 8.33, 9.991], [1.045, 5.49, 14.121], [6.634, 8.382, 7.308], [7.365, 1.648, 14.613], [3.826, 2.789, 8.623], [5.494, 0.315, 12.54], [9.465, 2.589, 8.075], [0.504, 2.255, 7.612], [4.106, 10.067, 17.825], [1.366, 8.348, 10.319], [0.215, 10.23, 7.569], [7.679, 6.726, 9.75], [9.564, 5.928, 5.888], [3.799, 9.037, 10.916], [0.152, 10.073, 5.934], [9.816, 3.736, 11.674], [7.867, 1.783, 11.784], [8.408, 1.641, 5.639], [4.251, 2.934, 7.083], [5.741, 6.997, 7.31], [2.132, 10.387, 12.21], [5.97, 5.375, 7.23], [7.142, 5.053, 6.167], [7.467, 4.219, 10.859], [5.689, 0.572, 5.901], [8.088, 7.968, 6.764], [10.138, 7.206, 8.199], [2.482, 0.755, 13.536], [4.338, 3.69, 16.017], [6.739, 5.445, 10.107], [8.391, 1.663, 7.274], [3.174, 3.639, 9.862], [6.766, 9.087, 8.75], [2.854, 0.858, 5.946], [1.548, 0.157, 5.274], [4.211, 0.313, 5.231], [1.591, 0.421, 9.752], [10.46, 7.539, 9.766], [5.552, 6.1, 10.955], [4.019, 2.911, 11.041], [6.511, 5.553, 14.516], [6.823, 8.777, 11.324], [4.683, 4.481, 6.784], [8.226, 8.65, 15.756], [0.602, 7.925, 15.329], [5.601, 2.906, 13.223], [9.156, 2.372, 9.632], [3.076, 2.492, 6.021], [4.128, 3.219, 12.623], [0.18, 6.039, 10.425], [6.43, 4.784, 8.666], [9.237, 8.562, 10.199], [9.149, 4.119, 7.679], [8.532, 3.019, 10.991], [2.651, 0.53, 7.557], [4.875, 7.836, 13.189], [9.586, 7.378, 6.665], [9.504, 0.503, 5.24], [8.792, 3.213, 5.24], [6.974, 1.133, 5.05], [1.536, 3.609, 10.258], [6.045, 9.573, 6.395], [2.207, 9.74, 10.728], [5.433, 1.809, 6.937], [8.686, 4.574, 6.185], [1.306, 5.082, 12.522], [1.021, 0.286, 15.783], [0.561, 4.601, 11.145], [1.196, 0.878, 8.19], [3.002, 2.259, 13.298], [10.424, 8.464, 5.768], [8.344, 2.837, 20.346], [4.771, 10.475, 20.154], [1.308, 2.657, 20.257], [8.282, 6.771, 18.422], [10.145, 1.332, 22.135], [3.146, 4.007, 19.794], [6.535, 7.891, 18.396], [1.356, 5.163, 19.817], [5.137, 1.366, 18.655], [9.99, 4.044, 19.856], [10.265, 9.237, 19.867], [6.473, 9.218, 19.891], [6.645, 5.111, 23.523], [1.454, 7.961, 20.287], [4.896, 9.063, 23.888], [5.026, 2.727, 20.263], [4.896, 7.695, 22.417], [3.346, 5.242, 9.79], [3.141, 3.861, 21.937], [6.645, 6.579, 22.129], [10.148, 3.861, 21.94], [10.144, 5.11, 23.526], [3.143, 1.332, 22.132], [8.472, 1.168, 17.696], [4.892, 3.814, 23.888], [1.398, 9.06, 23.889], [8.228, 7.22, 16.503], [10.144, 6.58, 22.133], [6.913, 0.321, 18.819], [1.397, 3.813, 23.9], [1.394, 1.003, 23.95], [8.395, 1.006, 23.949], [3.197, 2.428, 18.513], [8.391, 6.258, 23.947], [6.652, 3.859, 21.94], [4.896, 1.004, 23.942], [4.816, 5.184, 19.709], [4.896, 2.445, 22.416], [6.652, 9.108, 21.934], [1.253, 1.647, 18.412], [1.394, 7.695, 22.415], [1.394, 6.256, 23.947], [8.396, 7.697, 22.415], [1.345, 6.676, 18.437], [1.3, 3.401, 16.736], [2.304, 0.98, 16.573], [0.968, 6.853, 16.456], [1.571, 10.365, 19.335], [10.145, 10.357, 23.52], [3.216, 9.187, 19.729], [3.939, 4.79, 12.824], [8.374, 5.353, 19.953], [3.147, 6.581, 22.133], [6.647, 10.36, 23.519], [10.147, 9.109, 21.933], [9.501, 0.377, 19.196], [6.704, 4.055, 19.71], [8.352, 8.233, 20.225], [1.394, 2.448, 22.424], [8.397, 2.449, 22.422], [3.144, 10.356, 23.519], [8.4, 3.815, 23.899], [4.859, 7.892, 20.25], [6.677, 5.346, 17.96], [3.144, 5.109, 23.524], [6.649, 1.331, 22.13], [10.014, 2.736, 18.332], [4.897, 6.257, 23.95], [8.398, 9.063, 23.89], [4.93, 6.644, 18.201], [3.144, 9.108, 21.932], [4.881, 7.054, 16.187], [1.041, 0.885, 14.289], [3.523, 6.458, 11.594], [5.261, 1.348, 16.496], [8.686, 3.12, 16.293], [5.885, 7.138, 14.767], [10.118, 4.08, 16.546], [6.961, 8.54, 14.691], [1.01, 7.126, 13.94], [2.795, 4.316, 16.341], [3.924, 0.298, 16.215], [10.42, 0.786, 16.804], [10.284, 4.811, 14.88], [9.953, 5.254, 17.899], [3.103, 7.683, 18.363], [3.588, 10.464, 14.496], [2.417, 5.131, 14.867], [6.488, 3.592, 15.704], [6.698, 1.511, 13.066], [3.01, 5.228, 17.842], [5.306, 9.171, 12.072], [6.724, 2.702, 18.125], [8.117, 10.005, 16.618], [10.13, 7.829, 18.474], [9.671, 8.615, 14.985]]}, "structure_after_r2SCAN": {"cell_angstrom": [10.5, 10.5, 29.0], "elements": "O Si Si Si O O O Si O O O O O O O Si O O Si Si O O Si O O Si O O Si O Si O Si O Si O O O Si O O O O O Si Si O O O Si O O O O Si O O Si O O O O O Si O Si O Si Si Si O O O O O Hf O Hf O O Hf Hf Hf Hf Hf O O O Hf O O O O Hf O Hf O O O O O O O O O O O O O Hf O Hf Hf O Hf Hf O O O O Hf Hf O O O Hf O O Hf O Hf Hf Hf O O O Hf O O O O Hf O O O Th O O Ge Ge O O Ge Ge O O O O O O Th Ge O Ge O O O O", "tags": "111010100110101011000100100011101000011111101111011010101000010100111010111121111111212121222221221212221222122122211111211122211122221122122121111111111111111111111111", "positions_angstrom": [[0.863, 9.853, 15.318], [7.571, 8.361, 10.014], [0.778, 6.051, 13.897], [6.634, 8.382, 7.308], [7.176, 1.768, 14.829], [3.826, 2.789, 8.623], [5.496, 0.572, 12.43], [9.465, 2.589, 8.075], [0.504, 2.255, 7.612], [3.695, 10.63, 17.602], [1.334, 8.385, 10.228], [0.215, 10.23, 7.569], [7.63, 6.761, 9.765], [9.564, 5.928, 5.888], [3.77, 9.308, 10.699], [0.152, 10.073, 5.934], [9.928, 3.756, 11.645], [7.957, 1.92, 11.996], [8.408, 1.641, 5.639], [4.251, 2.934, 7.083], [5.741, 6.997, 7.31], [1.95, 10.313, 12.154], [5.97, 5.375, 7.23], [7.142, 5.053, 6.167], [7.552, 4.254, 10.861], [5.689, 0.572, 5.901], [8.088, 7.968, 6.764], [10.138, 7.206, 8.199], [2.302, 0.921, 13.267], [3.908, 4.302, 15.923], [6.759, 5.434, 10.116], [8.391, 1.663, 7.274], [3.274, 3.826, 9.768], [6.766, 9.087, 8.75], [2.854, 0.858, 5.946], [1.548, 0.157, 5.274], [4.211, 0.313, 5.231], [1.522, 0.507, 9.748], [10.416, 7.582, 9.749], [5.575, 6.034, 11.012], [4.302, 3.271, 10.89], [6.021, 6.126, 14.296], [6.707, 8.844, 11.294], [4.683, 4.481, 6.784], [7.823, 9.046, 15.441], [0.123, 8.472, 14.922], [5.605, 3.094, 13.23], [9.148, 2.374, 9.645], [3.076, 2.492, 6.021], [4.18, 3.339, 12.48], [0.081, 6.065, 10.336], [6.43, 4.784, 8.666], [9.195, 8.592, 10.207], [9.149, 4.119, 7.679], [8.604, 3.049, 11.039], [2.651, 0.53, 7.557], [4.551, 8.194, 12.995], [9.586, 7.378, 6.665], [9.504, 0.503, 5.24], [8.792, 3.213, 5.24], [6.974, 1.133, 5.05], [1.685, 3.777, 10.317], [6.045, 9.573, 6.395], [2.143, 9.784, 10.648], [5.433, 1.809, 6.937], [8.686, 4.574, 6.185], [1.234, 5.422, 12.425], [0.591, 0.934, 15.345], [0.588, 4.717, 11.11], [1.196, 0.878, 8.19], [3.059, 2.251, 12.825], [10.424, 8.464, 5.768], [7.853, 3.528, 19.999], [4.326, 11.177, 19.861], [0.742, 3.328, 19.872], [7.796, 7.433, 18.106], [9.632, 2.061, 21.788], [2.627, 4.66, 19.459], [6.058, 8.534, 18.067], [0.847, 5.845, 19.53], [4.662, 2.042, 18.349], [9.492, 4.705, 19.493], [9.776, 9.94, 19.491], [5.993, 9.915, 19.522], [6.132, 5.84, 23.177], [0.926, 8.663, 19.945], [4.383, 9.792, 23.541], [4.537, 3.418, 19.928], [4.383, 8.424, 22.071], [3.398, 5.42, 9.594], [2.627, 4.59, 21.591], [6.131, 7.308, 21.782], [9.635, 4.59, 21.594], [9.631, 5.839, 23.18], [2.629, 2.061, 21.786], [7.983, 1.655, 17.056], [4.378, 4.543, 23.542], [0.884, 9.789, 23.543], [7.757, 7.601, 16.141], [9.63, 7.309, 21.786], [6.473, 0.962, 18.38], [0.883, 4.542, 23.554], [0.88, 1.732, 23.603], [7.881, 1.735, 23.602], [2.692, 3.026, 18.24], [7.878, 6.987, 23.6], [6.138, 4.588, 21.594], [4.382, 1.733, 23.595], [4.299, 5.856, 19.443], [4.382, 3.174, 22.07], [6.139, 9.837, 21.588], [0.694, 2.272, 18.052], [0.881, 8.424, 22.068], [0.88, 6.985, 23.601], [7.882, 8.426, 22.069], [0.834, 7.342, 18.131], [0.9, 4.015, 16.451], [1.844, 1.493, 16.274], [0.485, 7.49, 16.126], [1.11, 11.039, 19.024], [9.631, 11.086, 23.174], [2.731, 9.875, 19.415], [3.758, 4.824, 12.851], [7.883, 6.05, 19.618], [2.633, 7.31, 21.786], [6.134, 11.089, 23.173], [9.634, 9.838, 21.587], [9.195, 1.082, 18.601], [6.201, 4.732, 19.386], [7.867, 8.983, 19.878], [0.881, 3.176, 22.077], [7.883, 3.178, 22.075], [2.63, 11.085, 23.173], [7.886, 4.544, 23.552], [4.376, 8.583, 19.902], [6.148, 5.991, 17.668], [2.63, 5.838, 23.178], [6.135, 2.06, 21.783], [9.5, 3.447, 17.875], [4.383, 6.986, 23.604], [7.885, 9.792, 23.544], [4.418, 7.318, 17.985], [2.631, 9.837, 21.586], [4.366, 7.684, 15.962], [0.871, 1.444, 13.838], [3.565, 6.503, 11.544], [4.761, 1.929, 16.194], [8.201, 3.868, 15.851], [5.43, 7.699, 14.616], [9.684, 4.679, 16.281], [6.482, 9.116, 14.485], [0.611, 7.648, 13.573], [2.373, 4.961, 16.126], [3.483, 0.797, 16.003], [9.917, 1.566, 16.177], [10.02, 5.338, 14.598], [9.516, 5.916, 17.593], [2.588, 8.347, 18.066], [3.27, 10.687, 14.373], [2.163, 5.911, 14.703], [6.024, 4.248, 15.549], [6.686, 1.674, 13.201], [2.506, 5.891, 17.608], [5.194, 9.458, 11.912], [6.201, 3.383, 17.799], [7.892, 10.257, 16.482], [9.625, 8.498, 18.141], [9.144, 8.991, 14.501]]}, "run_times": ["melt and quench of 2 cells with the learned potential PET-MAD, 64 runs (168 atoms): 2,076 to 5,942 s each on 4 vCPUs (AMD EPYC, Intel Xeon).", "r²SCAN relaxation, 127 runs (168 atoms): 163 to 1,431 s each on 16 vCPUs (AMD EPYC, Intel Xeon).", "HSE06 single point, 4 runs (168 atoms): 518 to 877 s each on 16 vCPUs (AMD EPYC, Intel Xeon)."]}